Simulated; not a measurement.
{"formula": "Dy3GaS6", "space_group": "Cmc2_1", "property": "Bader charges", "method": {"name": "r²SCAN, with Bader's analysis of the density", "program": "our DFT code", "known_error": "In our tests on ten compounds of lanthanides with 4f in the core, our DFT code's charge on the lanthanide was 0.03 to 0.08 e higher than VASP's, and no other element's differed by more."}, "notes": ["Sites are numbered by element in the order of the structure's list, and are given only where an element's atoms differ by 0.05 e or more.", "A Bader charge is not an oxidation state: in a salt it's usually smaller, and in an alloy it also counts how the atoms share the space.", "Our own script averages the atoms' charges, and gives any maximum of the density on a bond between two like atoms of a non-metal or metalloid to those atoms.", "The remaining notes are on the crystal's structure and ground state.", "Dy is calculated as trivalent, with its 4f electrons held in the core, so their moment and levels are left out. Its PAW file is pslibrary's, regenerated with an added f projector that was set by agreement with VASP.", "The gap in r²SCAN is usually too narrow, but the 4f levels that are left out, above all Pr's and Tb's, can really lie inside a wide gap, and make the real one narrower still."], "structure": {"cell": {"a": 10.668, "b": 13.246, "c": 6.44}, "sites": [["Dy", "4a", 0, 0.0981, 0], ["Dy", "8b", 0.1847, 0.4005, 0.0896], ["Ga", "4a", 0, 0.2992, 0.626], ["S", "4a", 0, 0.2825, 0.2764], ["S", "4a", 0, 0.4593, 0.7704], ["S", "8b", 0.1626, 0.0303, 0.2937], ["S", "8b", 0.1653, 0.2331, 0.8041]], "relaxed_in": "r²SCAN", "starting_structure": "a calculated one from the Materials Project"}, "values": {"mean_charges_e": {"Dy": 1.98, "Ga": 1.31, "S": -1.21}, "charges_of_unlike_sites_e": {"S1": -1.15, "S2": -1.22, "S3": -1.28, "S4": -1.17}, "mean_basin_volumes_Å3": {"Dy": 15.8, "Ga": 12.8, "S": 27.9}}, "ground_state": {"method": "r²SCAN", "program": "our DFT code", "energy_above_hull_meV_per_atom": 0, "magnetic_order_without_4f_moments": "none"}, "run_times": {"this_property": ["Our DFT code, r²SCAN single point with Bader charges (20 atoms, 90 k-points): 47 s on 4 vCPUs (AMD EPYC)."]}}